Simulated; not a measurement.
{"series": "Single impacts of Ar at 50 eV on amorphous Si₃N₄, along the normal, aimed at a point 0.1 Å from the middle of the widest gap between the top atoms", "what_changes": "the surface's ending or coverage, and with it the atoms at the aim", "about": "These values are gathered from the members' own records, and the series may have further members that aren't given here. A pair of members is compared in the methods that have both. The methods disagree on it if two put it in opposite orders, each by more than any stated margin, and it's otherwise too close to tell if one is within that margin. Signs are counted likewise. A percentage is null where the mean size is within the margin. Agreement between methods doesn't show that they're right.", "quantities": [{"quantity": "the share of its energy that the projectile takes away, in %", "methods_and_checks": ["Each value is from one trajectory of a neutral atom into a slab at rest, by Born–Oppenheimer dynamics in VASP in the functional that is named. It hasn't been checked against measurements. The periodic cells are small, which can change what leaves and the damage. Such cells were tested against much larger ones with Ar, on a learned potential. Where either cell lost an atom off its top, both lost as many in about 70%. The counts of broken bonds differed by 28% of their mean. Bonds are judged by distance."], "members": [{"member": "a rearranged form of amorphous Si₃N₄ with F and NH", "note": "In r²SCAN: The Ar is reflected, and keeps 2.71 eV (5.4% of its energy). Knocked out through the back: H. The impact reaches the slab's back, so the slab wasn't relaxed. Its own record lists a doubt.", "r²SCAN": 5.4}, {"member": "a rearranged form of amorphous Si₃N₄ with NH₂ and NH", "note": "In r²SCAN: The Ar is reflected, and keeps 2.42 eV (4.8% of its energy). Knocked out through the back: N. The impact reaches the slab's back, so the slab wasn't relaxed. Its own record lists a doubt.", "r²SCAN": 4.8}]}, {"quantity": "the projectile's greatest depth beneath the top layer of Si atoms, in Å", "methods_and_checks": ["Each value is from one trajectory of a neutral atom into a slab at rest, by Born–Oppenheimer dynamics in VASP in the functional that is named. It hasn't been checked against measurements. That layer's height is the one above which the slab at rest has about one such atom per 30 Å²."], "members": [{"member": "a rearranged form of amorphous Si₃N₄ with F and NH", "note": "Its highest Si, which is bonded to 3 N and 1 F, lies 0.5 Å above that layer, and its highest atom of any kind 2.0 Å. Its own record lists a doubt.", "r²SCAN": 2.88}, {"member": "a rearranged form of amorphous Si₃N₄ with NH₂ and NH", "note": "Its highest Si, which is bonded to 4 N, lies 1.3 Å above that layer, and its highest atom of any kind 3.6 Å. Its own record lists a doubt.", "r²SCAN": 2.61}]}, {"quantity": "the greatest kinetic energy of any of the slab's atoms, in eV", "methods_and_checks": ["Each value is from one trajectory of a neutral atom into a slab at rest, by Born–Oppenheimer dynamics in VASP in the functional that is named. It hasn't been checked against measurements."], "members": [{"member": "a rearranged form of amorphous Si₃N₄ with F and NH", "note": "Its own record lists a doubt.", "r²SCAN": 11.79}, {"member": "a rearranged form of amorphous Si₃N₄ with NH₂ and NH", "note": "Its own record lists a doubt.", "r²SCAN": 17.2}]}, {"quantity": "the potential energy at the step with the greatest force on the projectile, in eV", "methods_and_checks": ["Single points in VASP on structures from one r²SCAN trajectory for each member, counted from the slab at rest and the projectile far away. All the methods share those structures, and what an impact leaves is partly chance, so their agreement doesn't make a jump between members a trend. No such energy has been checked against a measurement."], "members": [{"member": "a rearranged form of amorphous Si₃N₄ with F and NH", "note": "Its own record lists a doubt.", "r²SCAN": 12.56, "r²SCAN+rVV10": 12.36, "PBEsol": 11.7, "RPBE": 12.76}, {"member": "a rearranged form of amorphous Si₃N₄ with NH₂ and NH", "note": "Its own record lists a doubt.", "r²SCAN": 16.49, "r²SCAN+rVV10": 16.28, "PBEsol": 15.5, "RPBE": 16.91}], "agreement": {"margin": 0.2, "all methods": {"on_each_member's_sign": {"agree": 2, "disagree": 0}, "on_each_pair's_order": {"agree": 1, "disagree": 0}}, "r²SCAN+rVV10 against r²SCAN": {"on_each_member's_sign": {"agree": 2, "disagree": 0}, "on_each_pair's_order": {"agree": 1, "disagree": 0}, "mean_difference": -0.205, "mean_absolute_difference_as_percent_of_the_mean_size": 1.4, "mean_absolute_difference_in_changes_between_members_as_percent_of_their_mean_size": 0.3}, "PBEsol against r²SCAN": {"on_each_member's_sign": {"agree": 2, "disagree": 0}, "on_each_pair's_order": {"agree": 1, "disagree": 0}, "mean_difference": -0.925, "mean_absolute_difference_as_percent_of_the_mean_size": 6.4, "mean_absolute_difference_in_changes_between_members_as_percent_of_their_mean_size": 3.3}, "RPBE against r²SCAN": {"on_each_member's_sign": {"agree": 2, "disagree": 0}, "on_each_pair's_order": {"agree": 1, "disagree": 0}, "mean_difference": 0.31, "mean_absolute_difference_as_percent_of_the_mean_size": 2.1, "mean_absolute_difference_in_changes_between_members_as_percent_of_their_mean_size": 5.6}}}]}